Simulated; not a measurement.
{"formula": "Cr5P3", "space_group": "P6_3/mcm", "property": "relaxed structure and formation energy", "method": {"name": "r²SCAN", "program": "dft", "known_error": "On magnetic metals in our tests, it missed measured formation enthalpies by 0.08 eV per atom and volumes by 2% on average. Its competing phases and elements may have used any of our builds. Put on one zero, their energies agreed within 0.13 meV per atom in nine of ten, but about one magnetic run in fifty ended in another state."}, "notes": ["A learned potential took the relaxation's first steps, and DFT finished it. No distortion of lower symmetry was looked for, except any that an order of spins or orbitals brings, so the crystal may be unstable against one.", "The hull is built from a list of measured and predicted phases of these elements, in the same method. Most of those were relaxed by a learned potential and then loosely by DFT, which in a few left the potential's cell as it was.", "In our tests the cohesive energies of 22 transition metals missed by 0.4 eV per atom on average, and a compound carries its elements' errors in proportion.", "The states at the Fermi level are averaged over about 0.1 eV.", "A label such as Cr1 counts that element's sites, in the structure's order.", "The formation energy is relative to antiferromagnetic bcc Cr and black P (measured enthalpies usually start from red P or else from white P, which lies higher).", "r²SCAN puts the magnetic metals Cr, Fe and Co too low in energy beside many of their compounds, so one that has been made can seem unstable, most of all where that element is among its competing phases. In our tests, the formation energies of CoSb, Co₂P, Zr₂Co, HfCo₂, FeGe, FeSi and Cr₃Si lay about 0.1 to 0.2 eV per atom above measured ones, but those of Pt's alloys with Cr or Fe (CrPt₃, FePt, FePt₃ and Fe₃Pt) lay about as far below.", "r²SCAN can give a metal moments that are too large, or that the real one lacks, and can choose the wrong order."], "caution": "Some of these results are doubtful; see the notes after them.", "values": {"formation_energy_eV_per_atom": -0.344, "energy_above_hull_meV_per_atom": 103, "cohesive_energy_eV_per_atom": 3.79, "band_gap_eV": 0.0, "states_at_fermi_level_per_eV_per_atom": 0.61, "unenhanced_sommerfeld_coefficient_mJ_per_K2_per_mol_of_atoms": 1.44, "density_g_per_cm3": 6.15, "volume_Å3_per_atom": 11.9, "magnetic_order": "antiferromagnetic", "kind_of_order_is_decided_in_this_method": true, "net_moment_μB_per_formula_unit": 0.0, "dimensions_of_bonding": 3, "is_polar": false, "nearest_neighbours_Å": {"Cr–P": 2.3}, "neighbours": {"Cr1": "6 P at 2.41 Å and 8 Cr (2 at 2.41 and 6 at 2.84 Å) [CrP₆ octahedron, angles 72 to 97°]", "Cr2": "5 P (2 at 2.30, 1 at 2.43 and 2 at 2.58 Å) and 10 Cr (4 at 2.84, 2 at 2.94 and 4 at 2.95 Å)", "P": "9 Cr at 2.30 to 2.58 Å"}, "lowest_mixture_of_other_formulas": [{"formula": "Cr2P", "space_group": "P-62m", "share_of_atoms": 0.562, "formation_energy_eV_per_atom": -0.406, "structure_is_from": "the Materials Project"}, {"formula": "Cr4P3", "space_group": "C2/m", "share_of_atoms": 0.438, "formation_energy_eV_per_atom": -0.501, "structure_is_by_analogy": true}], "energy_above_that_mixture_meV_per_atom": 103}, "structure": {"cell": {"a": 6.751, "c": 4.824}, "sites": [["Cr", "4d", "1/3", "2/3", 0], ["Cr", "6g", 0.2511, 0, 0.25], ["P", "6g", 0.6113, 0, 0.25]], "relaxed_in": "r²SCAN", "before_relaxation": {"source": "a calculated one from the Alexandria database", "space_group": "P6_3/mcm", "cell": {"a": 6.701, "c": 4.678}, "sites": [["Cr", "4d", "1/3", "2/3", 0], ["Cr", "6g", 0.245, 0, 0.25], ["P", "6g", 0.6139, 0, 0.25]]}}, "notes_on_the_results": {"notes": ["Through its 6 P, Cr1 shares faces with 8 Cr, edges with 3 Cr, and corners with 18 Cr (Cr–P–Cr 125 to 144°). Through its 5 P, Cr2 shares faces with 4 Cr, edges with 6 Cr, and corners with 16 Cr (Cr–P–Cr 79 to 140°).", "Another structure of this formula, one from Alexandria in space group I4/mcm, lies 1 meV per atom below the crystal, which counts as a tie, and has nearly the same volume.", "In its magnetic order, a distortion strains the crystal by up to 0.4% and shifts atoms by up to 0.03 Å, which is averaged out in the structure that is given."]}, "run_times": {"relaxation_and_ground_state": ["The learned potential PET-OMat, first guess at the structure, which DFT may not use (16 atoms): 9 s on 4 vCPUs (AMD EPYC).", "r²SCAN single point, 13 runs (16 atoms): from 15 s (200 k-points, light settings) to 97 s (200 k-points, spin-polarised, light settings) on 4 vCPUs (Intel Xeon), summing to 6.6 min.", "r²SCAN single point, 10 runs (spin-polarised): from 13 s (16 atoms, 640 k-points) to 39 s (32 atoms, 144 k-points, light settings) on 16 vCPUs, summing to 3.6 min.", "r²SCAN relaxation, 3 runs (spin-polarised): from 37 s (16 atoms, 288 k-points, 10 steps) to 1.7 min (32 atoms, 96 k-points, 11 steps) on 16 vCPUs (Intel Xeon), summing to 3.7 min.", "r²SCAN single point with band energies (32 atoms, 320 k-points, bands at 130 k-points, spin-polarised): 2.2 min on 16 vCPUs (Intel Xeon).", "Together these used 3.0 vCPU-hours."]}}